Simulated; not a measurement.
{"material": "amorphous Si₄₀Al₃₆La₂₄ oxide", "family": "silicate glasses and oxynitrides", "design": {"base": "Si", "second": "La", "second_percent": 24, "third": "Al", "third_percent": 36, "fourth": null, "fourth_percent": 0, "nitrogen": 0}, "nominal_atomic_percent": {"Al": 13.33, "La": 8.89, "O": 62.96, "Si": 14.81}, "method": "One cell of this glass, which learned potentials quenched from the melt and DFT then relaxed. One cell's values scatter about the glass's. Springs kept the hot anions from pairing. So fast a quench leaves more disorder than a real glass has, and the composition may really crystallise or unmix. VASP then calculated the cells in r²SCAN+rVV10 at one k-point, without spin. A cell counts as relaxed if no force is over 0.15 eV/Å. A learned potential proposes how the ions follow a strain or a field, and directions in which it slides are pinned. That can leave one cell's modulus a fifth too high. The moduli are Voigt's averages, an upper bound. Neighbours are counted within 1.32 times the cation's usual distance to its three nearest anions, and their means are over the cations. The mean bond length averages each kind of bond's median. The formation energy is from the elements' crystals and molecules, whose runs had their own cutoff and k-meshes, with no correction. The electrons' responses are plain r²SCAN's. The spectrum is of independent electrons on a finer mesh, with the empty bands raised by HSE06's shift. Tauc's line is fitted where α is 30,000 to 200,000 per cm, and no gap is given where it ends well below the cells' lowest transitions. The index is at 633 nm, from ε∞ in a finite field, with that spectrum's dispersion.", "check_against_measurements": {"summary": "Against measurements on dense films and bulk glasses of oxides and oxynitrides, this method's mean error, and its root-mean-square error in a change, were: density 1% low and 5% (45 cases); Young's modulus 18% low and 21% (29 cases); index 1% high and 3% (34 cases); dielectric constant κ 3% low and 37% (76 cases); Tauc gap 13% low and 23% (31 cases, and 1 with no value). Over amorphous materials of all sorts, they were 1% high and 2% for 50 bond lengths, and 1% high and 13% for 53 coordination numbers. No formation energy or thermal conductivity was compared.", "properties": {"density": {"bar": "met", "least_change_taken_as_resolved": "12%"}, "Young's modulus": {"bar": "missed, with an error in a change of 21% (23% among films), against a bar of 11% and 64% for predicting no change", "least_change_taken_as_resolved": "26%"}, "refractive index": {"bar": "missed, with an error in a change of 4.1% among films, against a bar of 3.5% and 19% for predicting no change", "least_change_taken_as_resolved": "7%"}, "dielectric constant κ": {"bar": "missed, with an error in a change of 37% (45% among films), against a bar of 15% and 90% for predicting no change", "least_change_taken_as_resolved": "45%"}, "Tauc gap": {"bar": "missed, with an error in a change of 23%, against a bar of 9% and 39% for predicting no change", "least_change_taken_as_resolved": "26%"}, "mean bond length": {"bar": "missed, with an error in a change of 2.7% among films, against a bar of 2% and 22% for predicting no change", "least_change_taken_as_resolved": "4%"}, "mean coordination number": {"bar": "missed, with an error in a change of 13% (15% among films), against a bar of 10% and 69% for predicting no change", "least_change_taken_as_resolved": "17%"}}}, "atoms_in_the_cell": {"Al": 13, "La": 9, "O": 61, "Si": 14}, "density_g_per_cm3": 3.784, "youngs_modulus_gpa": 84.151, "mean_coordination": 4.806, "mean_bond_length_angstrom": 1.979, "formation_energy_ev_per_atom": -3.282, "bulk_modulus_gpa": 70.869, "shear_modulus_gpa": 32.314, "failures": [], "structure_from_the_learned_potential": {"cubic_cell_side_angstrom": 10.943, "positions_angstrom": {"Al": [[9.018, 7.566, 10.54], [1.146, 3.659, 10.123], [5.964, 8.893, 10.147], [7.549, 1.052, 2.398], [0.85, 4.085, 1.693], [0.483, 0.721, 9.971], [8.954, 4.436, 0.33], [1.056, 6.561, 9.872], [6.798, 1.604, 7.556], [4.826, 9.004, 3.559], [8.197, 4.237, 7.253], [6.63, 3.037, 4.805], [5.135, 10.811, 0.771]], "La": [[6.257, 6.633, 5.518], [3.921, 1.256, 3.898], [3.604, 0.854, 8.775], [6.303, 5.728, 9.788], [0.793, 3.706, 6.948], [10.745, 7.443, 2.362], [8.411, 9.208, 7.537], [1.941, 8.686, 6.08], [2.987, 5.678, 3.998]], "O": [[5.236, 10.458, 9.9], [4.954, 10.204, 4.916], [9.043, 1.896, 2.145], [6.602, 6.55, 1.032], [1.069, 4.987, 9.023], [9.787, 1.006, 9.609], [7.292, 2.887, 6.442], [9.771, 3.313, 4.172], [9.04, 4.837, 2.042], [1.128, 5.548, 2.561], [10.769, 9.343, 7.114], [9.859, 8.835, 9.455], [6.558, 1.784, 3.633], [6.982, 5.445, 7.53], [4.672, 10.391, 2.44], [7.373, 8.066, 9.534], [8.583, 5.821, 10.236], [4.28, 5.402, 6.21], [8.8, 7.427, 6.104], [2.276, 3.818, 0.545], [8.661, 8.168, 1.342], [0.627, 9.1, 3.894], [2.415, 6.587, 0.004], [3.688, 9.789, 7.298], [4.543, 5.157, 0.941], [3.425, 0.556, 0.446], [0.743, 0.132, 0.615], [1.257, 10.38, 9.041], [7.938, 10.335, 2.643], [1.257, 7.782, 8.627], [4.729, 2.908, 10.867], [10.648, 0.705, 3.931], [10.719, 7.006, 0.082], [2.006, 0.005, 5.183], [6.27, 2.065, 9.144], [3.782, 3.205, 2.552], [6.438, 1.208, 0.879], [2.515, 9.075, 0.771], [6.159, 8.785, 6.763], [9.647, 4.963, 6.524], [8.918, 3.2, 8.472], [4.17, 7.48, 1.874], [5.547, 0.524, 7.059], [7.363, 3.607, 0.063], [10.673, 1.798, 7.141], [0.715, 2.632, 2.564], [2.491, 3.757, 5.343], [2.074, 0.013, 2.706], [1.444, 2.115, 9.437], [3.8, 7.884, 4.546], [4.946, 3.029, 5.301], [5.278, 5.724, 3.423], [7.471, 4.528, 4.344], [6.469, 8.258, 3.257], [9.577, 6.037, 4.128], [4.598, 7.785, 10.233], [3.528, 3.046, 7.619], [0.617, 6.582, 5.712], [10.693, 3.911, 0.256], [6.366, 9.379, 0.841], [8.281, 0.687, 7.588]], "Si": [[0.321, 9.104, 8.643], [3.403, 7.747, 0.413], [8.923, 4.611, 3.618], [1.003, 10.676, 3.946], [3.844, 3.697, 1.055], [5.337, 6.253, 1.915], [6.31, 2.431, 10.705], [9.469, 1.678, 8.189], [7.389, 8.953, 2.056], [2.196, 10.655, 1.104], [9.956, 6.368, 5.722], [10.276, 2.083, 3.156], [5.089, 9.986, 6.51], [3.885, 3.82, 6.259]]}}, "structure_relaxed_by_dft": {"cubic_cell_side_angstrom": 10.923, "positions_angstrom": {"Al": [[8.997, 7.563, 10.51], [1.141, 3.653, 10.096], [5.962, 8.897, 10.112], [7.529, 1.054, 2.386], [0.842, 4.086, 1.681], [0.462, 0.717, 9.971], [8.937, 4.433, 0.32], [1.062, 6.548, 9.847], [6.762, 1.603, 7.527], [4.782, 8.96, 3.522], [8.202, 4.228, 7.252], [6.624, 3.047, 4.799], [5.119, 10.801, 0.767]], "La": [[6.231, 6.617, 5.518], [3.932, 1.248, 3.909], [3.561, 0.828, 8.749], [6.287, 5.732, 9.777], [0.777, 3.646, 6.947], [10.733, 7.455, 2.339], [8.431, 9.191, 7.495], [1.954, 8.653, 6.073], [2.961, 5.639, 3.993]], "O": [[5.222, 10.456, 9.88], [4.922, 10.148, 4.892], [9.027, 1.884, 2.115], [6.608, 6.532, 1.05], [1.072, 4.98, 8.996], [9.748, 0.956, 9.584], [7.29, 2.892, 6.433], [9.728, 3.29, 4.169], [9.019, 4.819, 2.031], [1.131, 5.553, 2.539], [10.775, 9.346, 7.106], [9.85, 8.823, 9.434], [6.555, 1.789, 3.631], [6.983, 5.434, 7.527], [4.644, 10.366, 2.426], [7.377, 8.067, 9.522], [8.57, 5.818, 10.208], [4.268, 5.393, 6.235], [8.817, 7.409, 6.076], [2.268, 3.813, 0.536], [8.646, 8.168, 1.328], [0.641, 9.086, 3.891], [2.413, 6.584, 0.008], [3.685, 9.747, 7.293], [4.525, 5.16, 0.962], [3.413, 0.579, 0.443], [0.728, 0.143, 0.638], [1.271, 10.363, 9.057], [7.895, 10.317, 2.662], [1.273, 7.771, 8.608], [4.725, 2.917, 10.849], [10.616, 0.695, 3.923], [10.701, 7.0, 0.068], [2.008, 0.038, 5.193], [6.262, 2.067, 9.119], [3.759, 3.195, 2.556], [6.424, 1.211, 0.875], [2.509, 9.073, 0.776], [6.155, 8.772, 6.758], [9.648, 4.95, 6.515], [8.949, 3.185, 8.451], [4.176, 7.489, 1.88], [5.504, 0.542, 7.013], [7.354, 3.606, 0.058], [10.657, 1.727, 7.112], [0.706, 2.641, 2.565], [2.482, 3.739, 5.35], [2.076, 0.034, 2.716], [1.41, 2.108, 9.413], [3.757, 7.848, 4.534], [4.944, 3.036, 5.305], [5.263, 5.707, 3.437], [7.459, 4.545, 4.347], [6.443, 8.228, 3.248], [9.601, 6.013, 4.11], [4.6, 7.782, 10.213], [3.515, 3.021, 7.621], [0.654, 6.564, 5.702], [10.67, 3.91, 0.246], [6.345, 9.366, 0.834], [8.238, 0.681, 7.563]], "Si": [[0.338, 9.094, 8.636], [3.403, 7.746, 0.414], [8.908, 4.605, 3.607], [1.007, 10.669, 3.956], [3.829, 3.695, 1.054], [5.336, 6.246, 1.93], [6.299, 2.431, 10.679], [9.448, 1.643, 8.164], [7.364, 8.935, 2.051], [2.194, 10.656, 1.113], [9.971, 6.345, 5.703], [10.247, 2.072, 3.144], [5.078, 9.965, 6.49], [3.877, 3.81, 6.269]]}}, "run_times": ["melt and quench on the learned potential PET-MAD-S 1.6 (with VASP's single points, to correct its pressure), 6 runs (97 to 100 atoms): 2,957 to 5,355 s each on 4 vCPUs (AMD EPYC, Intel Xeon).", "r²SCAN+rVV10 relaxation in VASP, 6 runs (97 to 100 atoms): 351 to 977 s each on 16 vCPUs (AMD EPYC, Intel Xeon).", "r²SCAN response to a field in VASP, 4 runs (97 to 100 atoms): 1,304 to 2,013 s each on 16 vCPUs (AMD EPYC, Intel Xeon).", "r²SCAN+rVV10 force constants in VASP, 4 runs (97 to 100 atoms): 506 to 671 s each on 16 vCPUs (AMD EPYC, Intel Xeon).", "r²SCAN+rVV10 elastic constants in VASP, 6 runs (97 to 100 atoms): 828 to 1,638 s each on 16 vCPUs (AMD EPYC, Intel Xeon).", "HSE06 levels in VASP, 4 runs (97 to 100 atoms): 129 to 437 s each on 16 vCPUs (AMD EPYC, Intel Xeon).", "r²SCAN optical spectrum in VASP, 4 runs (97 to 100 atoms): 562 to 812 s each on 16 vCPUs (AMD EPYC, Intel Xeon)."]}